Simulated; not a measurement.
{"formula": "Hf4PdGa", "space_group": "I422", "property": "relaxed structure and formation energy", "method": {"name": "r²SCAN", "program": "dft", "known_error": "On alloys and other crystals with few anions or none in our tests, it missed measured formation enthalpies by 0.05 eV per atom and volumes by 1.5% on average. Its competing phases and elements may have used any of our builds. Put on one zero, their energies agreed within 0.13 meV per atom in nine of ten, but about one magnetic run in fifty ended in another state."}, "notes": ["A learned potential took the relaxation's first steps, and DFT finished it. No distortion of lower symmetry was looked for, except any that an order of spins or orbitals brings, so the crystal may be unstable against one.", "The values with spin–orbit coupling rest on a further run, with no atom moved. All the others leave it out.", "The hull is built from a list of measured and predicted phases of these elements, in the same method. Most of those were relaxed by a learned potential and then loosely by DFT, which in a few left the potential's cell as it was.", "In our tests the cohesive energies of 22 transition metals missed by 0.4 eV per atom on average, and a compound carries its elements' errors in proportion.", "The states at the Fermi level are averaged over about 0.1 eV.", "The formation energy is relative to hcp Hf, fcc Pd (ferromagnetic in r²SCAN, unlike the real metal; the moments lower that metal by about 10 meV per Pd atom) and α-Ga.", "Our list of phases has no other structure of this formula, so none was compared."], "structure": {"cell": {"a": 6.665, "c": 5.278}, "sites": [["Hf", "8j", 0.1558, 0.6558, 0.25], ["Pd", "2a", 0, 0, 0], ["Ga", "2b", 0, 0, 0.5]], "relaxed_in": "r²SCAN", "before_relaxation": {"source": "a calculated one from the Alexandria database", "space_group": "I422", "cell": {"a": 6.706, "c": 5.279}, "sites": [["Hf", "8j", 0.1553, 0.6553, 0.25], ["Pd", "2a", 0, 0, 0], ["Ga", "2b", 0, 0, 0.5]]}}, "values": {"formation_energy_eV_per_atom": -0.437, "energy_above_hull_meV_per_atom": 54, "cohesive_energy_eV_per_atom": 5.83, "band_gap_eV": 0.0, "states_at_fermi_level_per_eV_per_atom": 0.84, "unenhanced_sommerfeld_coefficient_mJ_per_K2_per_mol_of_atoms": 1.98, "density_g_per_cm3": 12.61, "volume_Å3_per_atom": 19.54, "magnetic_order": "none", "formation_energy_with_spin_orbit_eV_per_atom": -0.438, "band_gap_with_spin_orbit_eV": 0.0, "states_at_fermi_level_with_spin_orbit_per_eV_per_atom": 0.85, "dimensions_of_bonding": 3, "is_polar": false, "nearest_neighbours_Å": {"Pd–Ga": 2.64, "Hf–Pd": 2.84}, "neighbours": {"Hf": "2 Pd at 2.84 Å, 2 Ga at 2.84 Å and 11 Hf at 2.94 to 3.56 Å", "Pd": "2 Ga at 2.64 Å and 8 Hf at 2.84 Å", "Ga": "2 Pd at 2.64 Å and 8 Hf at 2.84 Å"}, "lowest_mixture_of_other_formulas": [{"formula": "Hf2Ga", "space_group": "I4/mcm", "share_of_atoms": 0.5, "formation_energy_eV_per_atom": -0.466, "structure_is_from": "the Materials Project"}, {"formula": "Hf2Pd", "space_group": "I4/mmm", "share_of_atoms": 0.5, "formation_energy_eV_per_atom": -0.514, "structure_is_from": "the Materials Project"}], "energy_above_that_mixture_meV_per_atom": 54}, "notes_on_the_results": {"notes": ["No lower state came from starting with parallel or opposed spins."]}, "run_times": {"relaxation_and_ground_state": ["The learned potential PET-MAD, first guess at the structure, which DFT may not use (6 atoms): 14 s on 4 vCPUs (Intel Xeon).", "r²SCAN single point, 11 runs: from 12 s (6 atoms, 96 k-points, spin-polarised) to 58 s (12 atoms, 128 k-points, spin-polarised, light settings) on 4 vCPUs (Intel Xeon), summing to 4.9 min.", "r²SCAN relaxation (6 atoms, 7×7×7 k-mesh, 6 steps): 34 s on 4 vCPUs (Intel Xeon).", "r²SCAN relaxation (6 atoms, 768 k-points, 5 steps): 16 s on 16 vCPUs (Intel Xeon).", "r²SCAN single point with band energies (6 atoms, 360 k-points, bands at 216 k-points): 27 s on 4 vCPUs (Intel Xeon).", "r²SCAN single point with density of states (6 atoms, 6×6×6 k-mesh, 12×12×12 k-mesh for the density of states): 22 s on 4 vCPUs (Intel Xeon).", "r²SCAN+SOC single point with density of states (6 atoms, 6×6×6 k-mesh, 12×12×12 k-mesh for the density of states): 43 s on 16 vCPUs (Intel Xeon).", "Together these used 42 vCPU-minutes."]}}